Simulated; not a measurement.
{"subject": "A step of wet etching: the Ti–O bond of Ti(OH)₃–OTi(OH)₃, attacked in water by Cl⁻, with 3 further water molecules", "context": "The cluster is a free molecule that stands for one site of TiO₂, with no lattice to hold it. A metal starts with at most four neighbours here, fewer than it has in many solids, and so may react far more easily than its film. Its levels include its uptake of water, which is taken to be fast, so they aren't like for like with a nonmetal's. It can take up only the case's own few waters, which it shares with any second metal, so it may still have too few. The etchant is met in chloride baths. Clusters and etchants are crossed systematically, so this needn't be a workable etch, and one step's rate isn't a film's etch rate.", "cluster_smiles": "[OH][Ti]([OH])([OH])[O:2][Ti:1]([OH])([OH])[OH]", "etchant_smiles": "[Cl-:3]", "numbered_atoms": "1 is the centre, 2 leaves it, and 3 or an atom like it attacks. Protons on N, O, S and halogens are free to move, so the names are of the starting forms.", "total_charge": -1, "method": {"search": "A learned potential (OrbMol-v2), with a correction for the solvent that we fitted to DFT, searched at random for the complexes, intermediates and saddles, with protons passing directly or by way of the other molecules. It kept only paths on which the named etchant breaks the named bond, though a water may bind the centre too, and which leave the cluster's other bonds whole. So an attack by another of the molecules, on another bond or on a capping group may be faster. It also left out structures with a further bridge to a metal, which can be much lower. Most of that search ran on a quicker network that we taught to copy the potential, which then refined the lowest. A second search tried more of the waters on each metal, and other ways of sharing them and their protons, at the minima and saddles of the likelier paths, and a third did so again at those that then seemed to decide the barrier. DFT converged those that seemed clearly lower, and ωB97M-V chose among them. B3LYP-D4 binds each of a metal's ligands about 10 kJ/mol more weakly than ωB97M-V. That, and its liking for H₃O⁺, were then allowed for in choosing those forms, the paths and the side wells. All structures are closed shells, so no path by way of radicals, or of the solid's own electrons and holes, was searched.", "structures_and_vibrations": "B3LYP-D4 in PySCF, in a C-PCM continuum of water with SMD's radii (but at least 2 Å for metals), then converged the lowest candidates, followed each saddle downhill to both its ends by relaxations in short steps, and gave the vibrations, by differences of its forces. Its basis is def2-SVP on H to F, and def2-TZVP on heavier atoms without the main groups' f functions, with diffuse functions on N, chalcogens and halogens. Every structure, vibration and energy here is from DFT or beyond. ", "energies": "Final energies are single points by PySCF, in the def2-TZVPD basis with density fitting, in SMD's continuum of water at 25 °C, with SMD18's radii for Br and I and at least 2 Å for each metal. Elements past Kr have def2's scalar-relativistic core potentials, and there is no other relativity, no spin–orbit coupling and no counterpoise correction. The second continuum is C-PCM, with 1.2 times the van der Waals radii (1.32 Å for H, and at least 2.4 Å for metals) and no surface tensions. The values in a vacuum are on the same structures. There most ions with two or more negative charges don't bind their last electrons, which only the basis holds in. CCSD(T) is a composite estimate of its basis limit in a vacuum, with ωB97M-V's solvation energy added: Hartree–Fock in quadruple zeta, MP2's correlation extrapolated from triple and quadruple zeta (both by PySCF), and Psi4's DLPNO-CCSD(T) less its local MP2 in triple zeta, with its normal cut-offs, but for a tight one on pairs and looser ones on triples. The bases are jun-cc-pV(n+d)Z for H, B to F and Al to Cl, cc-pwCVnZ for the d block, and aug-cc-pwCVnZ less its highest diffuse shell for the heavier p block, with core potentials from Cu on. The d block's outer cores and the heavier p block's d shells are correlated, and other cores are frozen. On 14 small reactions of ours, the local approximation was 0.014 eV (0.6% of their mean size) from canonical CCSD(T) on average, and at most 0.04 eV (3%), and bound every complex a little too weakly.", "charges_and_bond_orders": "Charges, Wiberg's bond orders (both in intrinsic atomic orbitals) and frontier levels are ωB97M-V's in SMD. Atoms are numbered by their lines in that point's own structure, and angles are in degrees.", "free_energies": "A free energy adds to each method's energy the zero-point and thermal terms of a rigid rotor and harmonic oscillator, with Grimme's free-rotor entropy for soft modes, at 1 mol/L. Each state is the lowest arrangement that was found for it, with no symmetry number or entropy of conformers, so values are for one bond. Changes of conformer and of hydrogen bonds, the moves of protons away from an intermediate's centre or within the reactants' and products' complexes, and a metal's uptake of water are all taken to be fast.", "barriers_and_rates": "The barrier is the largest rise in free energy along the path, from the separate reactants, their complex, or any intermediate that is reached before that rise's top. B3LYP-D4, with estimated thermal terms, judges which minima off the path are so reached. But where such a minimum seemed deep enough to raise the barrier, and its way in lay within about 30 kJ/mol of that top, ωB97M-V at 25 °C settles it for all methods. Every method's barrier is along the path that is lowest by ωB97M-V, which needn't be its own lowest. Rates are Eyring's, with no tunnelling or recrossing. The continuum is that of pure water at 25 °C at every temperature, which is a rough stand-in for a hot or concentrated bath, and its own entropy is counted in the energy. Bringing molecules together costs a gas's entropy here, so a barrier from the separate reactants probably grows too fast with temperature, by roughly 15 kJ/mol in 100 K, and these rates give no reliable activation energy."}, "known_errors": "These calculations missed their check against measurements, in every method. On 31 measured rates of molecules in water, ωB97M-V's barriers are 13 kJ/mol (17%) off on average, which is over a hundredfold in rate. It orders 49 of 53 clearly different pairs of molecules' rates rightly, but its differences are about as far off as the measured ones are large. Against 19 etch rates of Si, Ge and their compounds, each taken as one site's barrier, it's 27 kJ/mol (30%) off, and orders only 16 of 21 clear pairs rightly, so it doesn't predict selectivities. Its 22 activation energies are 30 kJ/mol (51%) too low on average. No molecule tested an oxidation, fluoride's attack on Si, or any bond of Si or Ge but Si–O, and nothing tested HfO₂, ZrO₂, a low-k film or any III–V compound but AlN. For metals, ωB97M-V's barriers are 15 kJ/mol (29%) too low on average for eight exchanges on dissolved Al and Ga. Against nine etch rates of metals' oxides they are 44 (54%) too low, and order only 8 of 14 clear pairs rightly. In our own tests, three new searches in place of the one, with an earlier and less thorough way of following them up, moved 102 barriers by 4 kJ/mol (6%) on average, 13 of them by over 10, and by at most 26. Converging and vibrating the structures again in a triple-zeta basis on every atom moved 21 smaller cases' barriers by 1.2 kJ/mol (1.4%) on average, and by at most 4. The forces leave out the grid's response. Adding it, on a finer grid, moved 34 structures' free energies by 0.3 kJ/mol on average (0.4% of a typical barrier), and by at most 3.", "separate_reactants": {"about": "The zero of every level is the cluster alone at 1 mol/L, and the etchant together with its waters at 1 mol/L, each in the continuum. Its metal has taken up no more water there, so the other levels include any that it then binds. The etchant's waters are arranged as in a further search, for forms with fewer hydrogen bonds, whose softer vibrations lower the free energy. ", "cluster": {"centre": "Ti6", "centre's_charge": 1.53, "centre's_neighbours": [{"atoms": "Ti6–O5", "group": "O(Ti), which leaves", "length_ang": 1.803, "bond_order": 0.99, "charge": -0.75, "hydrogen_bonds_accepted": 0}, {"atoms": "Ti6–O7", "group": "OH", "length_ang": 1.813, "bond_order": 0.99, "charge": -0.79, "hydrogen_bonds_accepted": 0, "angle_from_the_leaving_atom": 113}, {"atoms": "Ti6–O8", "group": "OH", "length_ang": 1.843, "bond_order": 0.87, "charge": -0.8, "hydrogen_bonds_accepted": 1, "angle_from_the_leaving_atom": 102}, {"atoms": "Ti6–O9", "group": "OH", "length_ang": 1.822, "bond_order": 0.96, "charge": -0.8, "hydrogen_bonds_accepted": 0, "angle_from_the_leaving_atom": 112}], "highest_filled_eV": -11.124, "lowest_empty_eV": 0.459}, "etchant_with_its_waters": {"molecules": "Cl⁻ + 3 H₂O", "highest_filled_eV": -9.739, "imaginary_modes_counted_as_real_per_cm": ["16i"]}}, "mechanism": "binding first: the metal takes a new group, beside its waters or in place of one, and the bond breaks afterwards", "lowest_path_found": [{"point": "the reactants' complex", "molecules": "Ti₂H₆O₇ + Cl⁻ + 3 H₂O", "free_energy_at_25_C_kJ_per_mol": {"ωB97M-V": 10.5, "PBE0-D3(BJ)": -2.2, "r²SCAN-D4": -5.8, "LC-ωPBE-D3(BJ)": 12.2, "ωB97M-V in C-PCM": -0.1}, "energy_without_thermal_terms_by_ωB97M-V_kJ_per_mol": -80.0, "centre": "Ti6", "centre's_charge": 1.51, "centre's_neighbours": [{"atoms": "Ti6–O5", "group": "O(Ti), which leaves", "length_ang": 1.809, "bond_order": 0.95, "charge": -0.77, "hydrogen_bonds_accepted": 0}, {"atoms": "Ti6–O7", "group": "OH", "length_ang": 1.809, "bond_order": 1.02, "charge": -0.81, "hydrogen_bonds_accepted": 0, "angle_from_the_leaving_atom": 110}, {"atoms": "Ti6–O8", "group": "OH", "length_ang": 1.832, "bond_order": 0.89, "charge": -0.8, "hydrogen_bonds_accepted": 1, "angle_from_the_leaving_atom": 107}, {"atoms": "Ti6–O9", "group": "OH", "length_ang": 1.832, "bond_order": 0.94, "charge": -0.81, "hydrogen_bonds_accepted": 0, "angle_from_the_leaving_atom": 111}]}, {"point": "saddle 1", "what": "Between the two ends of its descents, Ti6–Cl10 forms.", "unstable_mode_per_cm": "76i", "that_mode_mostly_changes": ["Ti6–Cl10"], "free_energy_at_25_C_kJ_per_mol": {"ωB97M-V": 58.8, "PBE0-D3(BJ)": 72.2, "r²SCAN-D4": 62.1, "LC-ωPBE-D3(BJ)": 59.0, "ωB97M-V in C-PCM": 54.2}, "energy_without_thermal_terms_by_ωB97M-V_kJ_per_mol": -43.2, "centre": "Ti6", "centre's_charge": 1.38, "centre's_neighbours": [{"atoms": "Ti6–O5", "group": "OH(Ti), which leaves", "length_ang": 1.97, "bond_order": 0.54, "charge": -0.82, "hydrogen_bonds_accepted": 0}, {"atoms": "Ti6–O7", "group": "O", "length_ang": 1.663, "bond_order": 1.82, "charge": -0.77, "hydrogen_bonds_accepted": 0, "angle_from_the_leaving_atom": 116}, {"atoms": "Ti6–O8", "group": "OH", "length_ang": 1.892, "bond_order": 0.77, "charge": -0.82, "hydrogen_bonds_accepted": 1, "angle_from_the_leaving_atom": 99}, {"atoms": "Ti6–O9", "group": "OH", "length_ang": 1.914, "bond_order": 0.69, "charge": -0.88, "hydrogen_bonds_accepted": 1, "angle_from_the_leaving_atom": 116}, {"atoms": "Ti6–Cl10", "group": "Cl", "length_ang": 3.019, "bond_order": 0.17, "charge": -0.74, "hydrogen_bonds_accepted": 1, "angle_from_the_leaving_atom": 80}]}, {"point": "intermediate 1", "what": "an intermediate with the bond whole, and a new group other than water on the metal", "molecules": "Ti₂H₁₀O₉Cl⁻ + H₂O", "free_energy_at_25_C_kJ_per_mol": {"ωB97M-V": 34.7, "PBE0-D3(BJ)": 49.3, "r²SCAN-D4": 37.4, "LC-ωPBE-D3(BJ)": 33.9, "ωB97M-V in C-PCM": 28.2}, "energy_without_thermal_terms_by_ωB97M-V_kJ_per_mol": -71.4, "centre": "Ti6", "centre's_charge": 1.35, "centre's_neighbours": [{"atoms": "Ti6–O5", "group": "OH(Ti), which leaves", "length_ang": 2.015, "bond_order": 0.49, "charge": -0.81, "hydrogen_bonds_accepted": 0}, {"atoms": "Ti6–O7", "group": "O", "length_ang": 1.661, "bond_order": 1.82, "charge": -0.76, "hydrogen_bonds_accepted": 0, "angle_from_the_leaving_atom": 101}, {"atoms": "Ti6–O8", "group": "OH", "length_ang": 1.968, "bond_order": 0.57, "charge": -0.88, "hydrogen_bonds_accepted": 1, "angle_from_the_leaving_atom": 85}, {"atoms": "Ti6–O9", "group": "OH", "length_ang": 1.973, "bond_order": 0.55, "charge": -0.85, "hydrogen_bonds_accepted": 2, "angle_from_the_leaving_atom": 86}, {"atoms": "Ti6–Cl10", "group": "Cl", "length_ang": 2.462, "bond_order": 0.53, "charge": -0.64, "hydrogen_bonds_accepted": 0, "angle_from_the_leaving_atom": 158}]}, {"point": "saddle 2", "what": "Between the two ends of its descents, Ti6–O5 breaks.", "unstable_mode_per_cm": "48i", "that_mode_mostly_changes": ["O5–Ti6"], "free_energy_at_25_C_kJ_per_mol": {"ωB97M-V": 53.7, "PBE0-D3(BJ)": 54.6, "r²SCAN-D4": 46.2, "LC-ωPBE-D3(BJ)": 49.9, "ωB97M-V in C-PCM": 54.1}, "energy_without_thermal_terms_by_ωB97M-V_kJ_per_mol": -46.5, "centre": "Ti6", "centre's_charge": 1.31, "centre's_neighbours": [{"atoms": "Ti6–O5", "group": "OH(Ti), which leaves", "length_ang": 3.113, "bond_order": 0.03, "charge": -0.85, "hydrogen_bonds_accepted": 0}, {"atoms": "Ti6–O7", "group": "OH", "length_ang": 1.873, "bond_order": 0.87, "charge": -0.84, "hydrogen_bonds_accepted": 0, "angle_from_the_leaving_atom": 74}, {"atoms": "Ti6–O8", "group": "OH₂", "length_ang": 2.079, "bond_order": 0.37, "charge": -0.73, "hydrogen_bonds_accepted": 0, "angle_from_the_leaving_atom": 83}, {"atoms": "Ti6–O9", "group": "O", "length_ang": 1.646, "bond_order": 1.92, "charge": -0.69, "hydrogen_bonds_accepted": 0, "angle_from_the_leaving_atom": 172}, {"atoms": "Ti6–Cl10", "group": "Cl", "length_ang": 2.428, "bond_order": 0.55, "charge": -0.59, "hydrogen_bonds_accepted": 1, "angle_from_the_leaving_atom": 69}, {"atoms": "Ti6–O11", "group": "OH₂", "length_ang": 2.13, "bond_order": 0.33, "charge": -0.73, "hydrogen_bonds_accepted": 0, "angle_from_the_leaving_atom": 81}]}, {"point": "the products' complex", "molecules": "TiH₆O₅Cl⁻ + TiH₆O₅", "free_energy_at_25_C_kJ_per_mol": {"ωB97M-V": 49.9, "PBE0-D3(BJ)": 64.4, "r²SCAN-D4": 48.7, "LC-ωPBE-D3(BJ)": 56.3, "ωB97M-V in C-PCM": 39.9}, "energy_without_thermal_terms_by_ωB97M-V_kJ_per_mol": -41.7, "centre": "Ti6", "centre's_charge": 1.31, "centre's_neighbours": [{"atoms": "Ti6–O5", "group": "OH(Ti), which leaves", "length_ang": 4.576, "bond_order": 0, "charge": -0.83, "hydrogen_bonds_accepted": 1}, {"atoms": "Ti6–O1", "group": "OH₂", "length_ang": 2.298, "bond_order": 0.23, "charge": -0.73, "hydrogen_bonds_accepted": 0}, {"atoms": "Ti6–O7", "group": "OH", "length_ang": 1.918, "bond_order": 0.72, "charge": -0.82, "hydrogen_bonds_accepted": 1}, {"atoms": "Ti6–O8", "group": "OH", "length_ang": 1.939, "bond_order": 0.65, "charge": -0.85, "hydrogen_bonds_accepted": 1}, {"atoms": "Ti6–O9", "group": "O", "length_ang": 1.657, "bond_order": 1.88, "charge": -0.73, "hydrogen_bonds_accepted": 0}, {"atoms": "Ti6–Cl10", "group": "Cl", "length_ang": 2.515, "bond_order": 0.47, "charge": -0.66, "hydrogen_bonds_accepted": 0}, {"atoms": "Ti6–O13", "group": "OH₂", "length_ang": 2.483, "bond_order": 0.14, "charge": -0.79, "hydrogen_bonds_accepted": 0}]}], "barrier": {"at_25_C_kJ_per_mol": {"ωB97M-V": 58.8, "PBE0-D3(BJ)": 74.4, "r²SCAN-D4": 68.0, "LC-ωPBE-D3(BJ)": 59.0, "ωB97M-V in C-PCM": 54.4}, "range_over_the_methods_kJ_per_mol": 20.0, "that_range_as_percent_of_ωB97M-V's_barrier": 34, "by_ωB97M-V_it_runs": "from the separate reactants to saddle 1", "its_parts_by_ωB97M-V_kJ_per_mol": {"energy_in_a_vacuum": -81.9, "the_continuum": 38.7, "zero_point_energy": 29.9, "thermal_enthalpy": -11.9, "minus_T_times_entropy": 84.0}, "the_same_rise_by_the_structures'_B3LYP-D4_kJ_per_mol": 64.1}, "rates": [{"celsius": 25, "barrier_by_ωB97M-V_kJ_per_mol": 58.8, "log10_of_the_rate_per_second_with_1_mol_per_L_of_etchant": {"ωB97M-V": 2.5, "PBE0-D3(BJ)": -0.2, "r²SCAN-D4": 0.9, "LC-ωPBE-D3(BJ)": 2.5, "ωB97M-V in C-PCM": 3.3}}, {"celsius": 80, "barrier_by_ωB97M-V_kJ_per_mol": 73.5, "log10_of_the_rate_per_second_with_1_mol_per_L_of_etchant": {"ωB97M-V": 2.0, "PBE0-D3(BJ)": 0.0, "r²SCAN-D4": 1.5, "LC-ωPBE-D3(BJ)": 2.0, "ωB97M-V in C-PCM": 2.7}}], "other_minima": [{"point": "intermediate 2", "what": "an intermediate with the bond whole, and a new group other than water on the metal", "molecules": "Ti₂H₆O₇Cl⁻ + 3 H₂O", "free_energy_at_25_C_kJ_per_mol": {"ωB97M-V": 21.4, "PBE0-D3(BJ)": 15.1, "r²SCAN-D4": 8.2, "LC-ωPBE-D3(BJ)": 25.1, "ωB97M-V in C-PCM": 10.0}, "energy_without_thermal_terms_by_ωB97M-V_kJ_per_mol": -72.2, "centre": "Ti6", "centre's_charge": 1.46, "centre's_neighbours": [{"atoms": "Ti6–O5", "group": "O(Ti), which leaves", "length_ang": 1.817, "bond_order": 0.95, "charge": -0.75, "hydrogen_bonds_accepted": 0}, {"atoms": "Ti6–O7", "group": "OH", "length_ang": 1.873, "bond_order": 0.84, "charge": -0.78, "hydrogen_bonds_accepted": 1, "angle_from_the_leaving_atom": 96}, {"atoms": "Ti6–O8", "group": "OH", "length_ang": 1.879, "bond_order": 0.8, "charge": -0.82, "hydrogen_bonds_accepted": 1, "angle_from_the_leaving_atom": 118}, {"atoms": "Ti6–O9", "group": "OH", "length_ang": 1.853, "bond_order": 0.91, "charge": -0.82, "hydrogen_bonds_accepted": 0, "angle_from_the_leaving_atom": 117}, {"atoms": "Ti6–Cl10", "group": "Cl", "length_ang": 2.635, "bond_order": 0.37, "charge": -0.67, "hydrogen_bonds_accepted": 1, "angle_from_the_leaving_atom": 89}]}], "ways_into_side_wells": [{"from": "the reactants' complex", "to": "intermediate 2", "point": "saddle 3", "what": "Between the two ends of its descents, Ti6–Cl10 forms.", "unstable_mode_per_cm": "77i", "that_mode_mostly_changes": ["Ti6–Cl10"], "free_energy_at_25_C_kJ_per_mol": {"ωB97M-V": 28.0, "PBE0-D3(BJ)": 20.2, "r²SCAN-D4": 15.7, "LC-ωPBE-D3(BJ)": 31.8, "ωB97M-V in C-PCM": 16.6}, "energy_without_thermal_terms_by_ωB97M-V_kJ_per_mol": -62.9, "centre": "Ti6", "centre's_charge": 1.5, "centre's_neighbours": [{"atoms": "Ti6–O5", "group": "O(Ti), which leaves", "length_ang": 1.81, "bond_order": 0.95, "charge": -0.75, "hydrogen_bonds_accepted": 0}, {"atoms": "Ti6–O7", "group": "OH", "length_ang": 1.837, "bond_order": 0.92, "charge": -0.76, "hydrogen_bonds_accepted": 1, "angle_from_the_leaving_atom": 103}, {"atoms": "Ti6–O8", "group": "OH", "length_ang": 1.848, "bond_order": 0.86, "charge": -0.81, "hydrogen_bonds_accepted": 1, "angle_from_the_leaving_atom": 114}, {"atoms": "Ti6–O9", "group": "OH", "length_ang": 1.827, "bond_order": 0.96, "charge": -0.8, "hydrogen_bonds_accepted": 0, "angle_from_the_leaving_atom": 113}, {"atoms": "Ti6–Cl10", "group": "Cl", "length_ang": 3.167, "bond_order": 0.12, "charge": -0.78, "hydrogen_bonds_accepted": 2, "angle_from_the_leaving_atom": 84}], "other_imaginary_modes_counted_as_real_per_cm": ["57i"]}], "net_reaction": {"about": "That bond's reaction with the neutral reagent, between separate molecules in the continuum with no explicit water, each at 1 mol/L but for water, which is pure. Against eight measured equilibria, ωB97M-V's net reactions are 28 kJ/mol (109%) too favourable for the four in which HF replaces a borate's OH, and 6 (47%) off on average for the rest.", "smiles": "Cl + [OH][Ti]([OH])([OH])[O][Ti]([OH])([OH])[OH] >> [OH][Ti]([OH])([OH])[Cl] + [OH][Ti]([OH])([OH])[OH]", "free_energy_at_25_C_kJ_per_mol": {"ωB97M-V": -23.7, "PBE0-D3(BJ)": -24.5, "r²SCAN-D4": -23.1, "LC-ωPBE-D3(BJ)": -20.8, "CCSD(T)": -15.0, "ωB97M-V in C-PCM": -19.4}, "energy_without_thermal_terms_by_ωB97M-V_kJ_per_mol": -12.1}, "other_saddles_or_held_points": {"about": "These are the structures' own B3LYP-D4 energies, with no thermal terms, above the reactants' complex. None is on the paths above.", "list": [{"between": ["intermediate 2", "intermediate 1"], "is_a_saddle": true, "energy_kJ_per_mol": 49.6, "changing_bonds_ang": ["O–H 1.30", "O–H 1.14"]}, {"between": ["the products' complex", "intermediate 2"], "is_a_saddle": true, "energy_kJ_per_mol": 66.6, "changing_bonds_ang": ["O–Ti 2.82"]}, {"between": ["the reactants' complex", "a side reaction's product"], "is_a_saddle": true, "energy_kJ_per_mol": 83.5, "changing_bonds_ang": ["O–Ti 2.86"]}, {"between": ["the reactants' complex", "the products' complex"], "is_a_saddle": true, "energy_kJ_per_mol": 85.8, "changing_bonds_ang": ["O–Ti 2.85", "Ti–Cl 2.91"]}]}, "starts_in_the_search": 9771, "series": ["M(OH)₃–OM(OH)₃, in which what changes is the element M", "Ti(OH)₃–OTi(OH)₃ with each etchant"], "structures_ang": {"the separate cluster": ["O -1.790 0.089 1.139", "Ti -1.067 1.429 0.166", "O -0.587 2.858 1.194", "O -2.197 2.038 -1.131", "O 0.405 0.627 -0.563", "Ti 1.207 -0.985 -0.468", "O 2.856 -0.917 0.282", "O 0.030 -1.947 0.574", "O 1.415 -1.752 -2.107", "H -1.312 -0.775 1.121", "H -0.229 2.789 2.094", "H -2.827 1.477 -1.610", "H 3.134 -0.312 0.989", "H 0.258 -2.747 1.076", "H 0.703 -1.872 -2.757"], "the reactants' complex": ["O -1.936 1.233 2.100", "Ti -1.900 -0.365 1.258", "O -0.316 -1.179 1.615", "O -3.320 -1.369 1.822", "O -1.973 -0.058 -0.543", "Ti -0.871 0.256 -1.943", "O -0.153 -1.304 -2.508", "O 0.483 1.330 -1.335", "O -1.788 0.998 -3.345", "Cl 0.291 3.164 1.171", "O 1.157 -2.441 -0.433", "O 1.761 0.461 2.038", "O 2.683 -0.102 -0.516", "H -1.273 1.930 1.850", "H 0.471 -0.596 1.838", "H -3.416 -2.321 1.652", "H 0.322 -1.841 -1.811", "H 0.382 1.955 -0.571", "H -2.114 1.911 -3.368", "H 1.853 -1.748 -0.466", "H 0.570 -2.130 0.293", "H 1.351 1.339 1.870", "H 2.249 0.271 1.204", "H 3.512 0.154 -0.946", "H 1.973 0.451 -0.926"], "saddle 1": ["O -1.717 -0.871 -1.956", "Ti 0.322 -1.155 -1.365", "O 1.048 -1.144 -2.843", "O -0.082 -2.977 -1.067", "O 0.208 0.924 -1.079", "Ti -0.391 2.124 0.365", "O -0.615 3.719 -0.046", "O 1.180 2.120 1.419", "O -1.546 1.352 1.682", "Cl -3.021 1.663 -1.045", "O 2.177 -0.206 2.179", "O 2.079 -1.172 -0.228", "O -0.679 -1.161 0.964", "H 1.810 0.704 1.982", "H 2.866 -0.816 -0.669", "H 0.161 -3.610 -1.759", "H -2.172 -0.030 -1.648", "H 1.645 2.943 1.628", "H -2.484 1.417 1.437", "H -2.311 -1.605 -1.736", "H 0.398 1.368 -1.921", "H -1.085 -0.326 1.307", "H 2.099 -0.829 0.728", "H -1.403 -1.802 0.927", "H 1.513 -0.632 2.743"], "intermediate 1": ["O -1.376 -1.822 -1.091", "Ti 0.666 -1.597 -0.540", "O 1.299 -2.129 -1.968", "O 0.689 -3.133 0.569", "O 0.440 0.418 -0.966", "Ti 0.522 2.174 0.020", "O 0.429 3.245 -1.246", "O 2.375 1.661 0.435", "O -1.256 1.687 0.723", "Cl 0.682 3.715 1.932", "O -2.910 0.274 -0.779", "O 2.402 -0.883 0.443", "O -0.508 -0.766 1.538", "H -2.328 0.884 -0.236", "H 2.459 0.145 0.498", "H 1.065 -3.944 0.195", "H -1.524 -2.179 -1.980", "H 2.802 2.122 1.171", "H -1.648 2.289 1.372", "H -1.980 -1.014 -0.999", "H 0.373 0.556 -1.923", "H -0.897 0.127 1.349", "H 2.536 -1.228 1.338", "H -1.256 -1.337 1.764", "H -3.056 0.736 -1.618"], "saddle 2": ["O 1.617 0.723 -1.041", "Ti 1.888 -0.698 -0.135", "O 3.723 -0.976 0.068", "O 1.110 -2.191 -0.986", "O 1.080 -0.561 1.534", "Ti -1.434 1.267 1.366", "O -1.939 -0.234 2.366", "O -1.794 0.160 -0.357", "O -2.723 2.285 1.486", "Cl 0.127 2.117 3.020", "O -0.180 2.289 -0.020", "O -1.475 -2.466 -0.180", "O -0.533 0.497 -2.699", "H 0.239 3.094 0.323", "H 4.373 -0.364 -0.307", "H 0.999 -2.198 -1.950", "H -1.275 -0.943 2.382", "H -1.388 0.371 -1.243", "H 1.110 0.225 2.109", "H 0.566 1.725 -0.421", "H -0.514 -2.459 -0.425", "H -1.734 -0.835 -0.252", "H -1.500 -2.766 0.742", "H -0.683 1.346 -3.142", "H 0.338 0.593 -2.238"], "the products' complex": ["O 2.653 0.066 2.666", "Ti -1.853 0.995 -1.332", "O -3.171 0.516 -2.570", "O -1.201 -1.090 -1.700", "O -0.086 1.351 -1.903", "Ti 1.230 -1.350 1.549", "O 0.244 -2.208 0.145", "O -0.059 0.033 1.982", "O 1.063 -2.403 2.818", "Cl 3.475 -2.119 0.717", "O -2.371 2.775 -1.213", "O -2.062 0.472 0.374", "O 1.767 0.319 -0.209", "H 2.477 0.999 2.465", "H -3.789 1.211 -2.844", "H -0.615 -1.518 -0.992", "H -0.102 -3.095 0.322", "H 2.458 -0.080 -0.759", "H 0.136 2.287 -2.020", "H -2.374 3.234 -0.359", "H -0.758 -1.243 -2.549", "H 3.569 -0.093 2.381", "H -1.281 0.299 0.999", "H -0.433 -0.019 2.874", "H 1.083 0.662 -0.840"], "intermediate 2": ["O -3.410 1.392 -0.271", "Ti -1.653 1.220 0.222", "O -1.452 0.289 1.779", "O -0.945 2.871 0.424", "O -0.718 0.287 -1.027", "Ti 0.651 -0.820 -1.478", "O -0.173 -2.403 -0.911", "O 2.080 -0.994 -0.270", "O 0.775 -1.316 -3.259", "Cl 2.041 1.273 -2.271", "O -1.487 -2.375 1.468", "O 1.741 2.677 0.618", "O 1.395 0.342 2.098", "H -4.050 0.662 -0.265", "H -1.527 -0.707 1.728", "H 0.051 2.925 0.505", "H 0.292 -3.247 -1.029", "H 2.867 -0.465 -0.479", "H 1.276 -0.740 -3.858", "H -2.376 -2.733 1.320", "H -1.035 -2.432 0.587", "H 1.696 1.885 1.208", "H 1.917 2.299 -0.270", "H 1.630 -0.220 1.325", "H 0.414 0.331 2.106"], "saddle 3": ["O -3.422 1.101 -0.343", "Ti -1.656 1.076 0.149", "O -1.405 0.189 1.730", "O -1.009 2.743 0.368", "O -0.712 0.178 -1.116", "Ti 0.577 -1.052 -1.433", "O -0.209 -2.630 -0.916", "O 2.049 -0.918 -0.325", "O 0.967 -1.252 -3.207", "Cl 2.320 1.456 -2.272", "O -1.499 -2.503 1.524", "O 1.659 2.724 0.571", "O 1.405 0.384 2.080", "H -4.093 1.664 0.076", "H -1.495 -0.805 1.717", "H -0.013 2.850 0.436", "H 0.229 -3.481 -1.087", "H 2.640 -0.214 -0.664", "H 1.488 -0.516 -3.581", "H -2.401 -2.837 1.409", "H -1.069 -2.615 0.642", "H 1.657 1.930 1.160", "H 1.909 2.369 -0.313", "H 1.658 -0.176 1.313", "H 0.425 0.334 2.083"]}, "run_times": ["search by a learned potential (OrbMol-v2) plus a model of solvation (25 atoms): 628 s on 32 vCPUs (AMD EPYC).", "convergence of saddles, with the descents to their ends, by B3LYP-D4 in C-PCM water, in PySCF, 14 runs (25 atoms): 247 to 2,144 s each on 16 vCPUs (AMD EPYC, Intel Xeon).", "relaxation of the lowest candidates by B3LYP-D4 in C-PCM water, in PySCF, 9 runs (25 atoms): 126 to 760 s each on 16 vCPUs (AMD EPYC, Intel Xeon).", "search by a learned potential (OrbMol-v2) plus a model of solvation, 5 runs (10 to 25 atoms): 110 to 1,398 s each on 16 vCPUs (AMD EPYC).", "vibrations by B3LYP-D4 in C-PCM water, in PySCF, 8 runs (25 atoms): 553 to 862 s each on 32 vCPUs (AMD EPYC).", "def2-TZVPD single points in PySCF, in four functionals in SMD water, and in ωB97M-V also in C-PCM and a vacuum, 18 runs (25 atoms): 769 to 1,662 s each on 8 vCPUs (AMD EPYC, Intel Xeon).", "relaxation of the lowest candidates by B3LYP-D4 in C-PCM water, in PySCF (15 atoms): 377 s on 8 vCPUs (Intel Xeon).", "vibrations by B3LYP-D4 in C-PCM water, in PySCF (15 atoms): 313 s on 16 vCPUs (AMD EPYC).", "relaxation of the lowest candidates by B3LYP-D4 in C-PCM water, in PySCF, 4 runs (2 to 10 atoms): 16 to 163 s each on 4 vCPUs (AMD EPYC).", "vibrations by B3LYP-D4 in C-PCM water, in PySCF, 4 runs (2 to 10 atoms): 7 to 152 s each on 4 vCPUs (AMD EPYC).", "search by a learned potential (OrbMol-v2) plus a model of solvation, 3 runs (2 to 9 atoms): 9 to 208 s each on 4 vCPUs (AMD EPYC, Intel Xeon).", "def2-TZVPD single points in PySCF, in four functionals in SMD water, and in ωB97M-V also in C-PCM and a vacuum, 5 runs (2 to 15 atoms): 9 to 500 s each on 4 vCPUs (AMD EPYC, Intel Xeon)."]}